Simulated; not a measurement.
{"formula": "Ca3Al2Sb4", "space_group": "C2/c", "property": "orbital make-up of the electronic states", "method": {"name": "r²SCAN+rVV10, with Löwdin's projections of the states", "program": "our DFT code", "known_error": "In our tests on 61 crystals, our DFT code and VASP agreed within 0.05 eV on a centre and 1 point on a share nine times in ten, but another choice of orbitals often changes a share by 10 to 60% of itself, and typically moves a centre by 0.1 eV, or by 0.3 for an early metal's d and 0.7 for a metal's p."}, "notes": ["Our DFT code projects the states on free atoms' orbitals, made orthogonal by Löwdin's method, and our own script averages over energy, so counts and shares are approximate.", "A shell's centre is the mean energy of the middle 80% of its filled states, over all its element's atoms, and its marks are the means around their 10% and 90% points. Its count includes its share of the bonds, so a formally empty shell has one too.", "Energies are from the valence-band top, and states are counted down to −17 eV. A shell may have gaps between its marks, so its centre is a mean and needn't be a level. Weight in a distant band can pull a mark far out, and the centre too.", "The shares of the highest filled and the lowest empty state are means over any states that are degenerate with them. Those within 0.3 eV can differ, since a flatter band nearby can outweigh that state.", "The rest of the states lies in shells that aren't named, such as most elements' outer s, or in no orbital, as between the atoms. At the lowest empty state it is so large that the named shells are a poor description. Most metals' empty p shells aren't projected on, so their neighbours' counts and shares take in part of that weight.", "The empty d shell of Ca is projected on for the shares, and not for the counts.", "The d shell of Ca is wide enough to take in part of the neighbours' states, so its weight in the filled states can be too high.", "These states are calculated without spin–orbit coupling, which would split Sb 5p.", "The remaining notes are on the crystal's structure and ground state.", "Without spin–orbit coupling, a narrow gap in r²SCAN+rVV10 of a compound of Sb, Te, Hg or Tl can be too wide as well as too narrow."], "caution": "The crystal's structure or ground state is in some doubt; see the notes after the results.", "values": {"filled_shells": {"Al 3p": {"electrons_per_atom": 2.0, "centre_eV": null, "lower_mark_eV": null, "upper_mark_eV": -1.9}, "Sb 5s": {"electrons_per_atom": 1.6, "centre_eV": -9.45, "lower_mark_eV": -10.6, "upper_mark_eV": -5.6}, "Sb 5p": {"electrons_per_atom": 4.3, "centre_eV": -2.5, "lower_mark_eV": -4.8, "upper_mark_eV": -1.2}}, "shares_within_0.3_eV_of_the_valence_band_top_percent": {"Sb 5p": 88, "Ca 3d": 5, "Al 3p": 2, "Sb 5s": 1, "the rest": 3}, "shares_within_0.3_eV_of_the_conduction_band_bottom_percent": {"Ca 3d": 42, "Sb 5p": 13, "Al 3p": 11, "Sb 5s": 2, "the rest": 32}, "shares_of_the_highest_filled_state_percent": {"Sb 5p": 95, "Ca 3d": 1, "Al 3p": 1, "the rest": 3}, "shares_of_the_lowest_empty_state_percent": {"Ca 3d": 39, "Al 3p": 10, "Sb 5p": 8, "Sb 5s": 4, "the rest": 40}}, "structure": {"cell": {"a": 13.874, "b": 10.863, "c": 7.015, "beta": 92.21}, "sites": [["Ca", "4e", 0, 0.1027, 0.25], ["Ca", "8f", 0.1226, 0.3751, 0.9868], ["Al", "8f", 0.2047, 0.124, 0.5876], ["Sb", "8f", 0.1086, 0.3315, 0.4805], ["Sb", "8f", 0.1517, 0.0915, 0.9411]], "relaxed_in": "r²SCAN+rVV10", "starting_structure": "a guess, made by putting other elements into another crystal's structure, and relaxing or resizing it with learned potentials"}, "ground_state": {"method": "r²SCAN+rVV10", "program": "our DFT code", "energy_above_hull_meV_per_atom": 18, "magnetic_order": "none"}, "notes_on_the_results": {"notes": ["Part of Al 3p lies far down, among the s bands, which pull its lower mark down to −9.7 eV, and can pull its centre too, which comes out at −4.85 eV, so neither is given as a value.", "The remaining notes are on the crystal's structure and ground state.", "Another structure of this formula, one from Alexandria in space group Pnnm, lies 14 meV per atom below the crystal."]}, "run_times": {"this_property": ["Our DFT code, r²SCAN+rVV10 single point with density of states, 2 runs (18 atoms, 4×4×4 k-mesh, 392-point k-mesh for the density of states): 56 to 59 s each on 16 vCPUs (AMD EPYC).", "Of these, the runs added for the analysis of the shells (methods run: r²SCAN+rVV10) used 15 vCPU-minutes.", "Of these, the runs added for the analysis of the band edges (methods run: r²SCAN+rVV10) used 16 vCPU-minutes.", "A calculation may also rest on runs that weren't added for it."]}}